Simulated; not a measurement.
{"formula": "Ni3RuGe2", "space_group": "Pmc2_1", "property": "optical response and colour of a metal", "method": {"name": "r²SCAN", "program": "dft", "known_error": "In our tests on 21 metals, its reflectance near 633 nm missed the measured one by 4 percentage points in the median, but by 19 to 28 in copper, TiN and AuAl₂, and in an earlier test by 38 in VN."}, "notes": ["The spectrum is that of independent particles, without local fields or spin–orbit coupling. The free electrons' damping isn't calculated, but taken as 0.1 eV. The transitions between bands are smeared by 0.1 eV, and their lifetimes, which would smooth peaks and dips, are left out.", "A reflectance is a flat surface's at normal incidence, and the colour is that of its mirror reflection in daylight. They and ε are means over polarisations. The film is free-standing and has that mean ε, and the sunlight is AM1.5G. The sphere is far smaller than the wavelength, and a value for a range is a mean over photon energy.", "The lowest plasmon is taken as the first energy at which ε₁ rises through zero with an ε₂ under 2, or under 5 if that zero is sharp. The strongest peak of energy loss can lie far higher. Over 8 eV ε₁ often grazes zero, so the plasmon can be many eV wide, and another zero could have counted. Its energy hasn't been tested against measurement."], "structure": {"cell": {"a": 3.726, "b": 7.127, "c": 5.549}, "sites": [["Ni", "2a", 0, 0.0571, 0], ["Ni", "2a", 0, 0.308, 0.3893], ["Ni", "2b", 0.5, 0.183, 0.6937], ["Ru", "2b", 0.5, 0.4446, 0.0784], ["Ge", "2a", 0, 0.3644, 0.8038], ["Ge", "2b", 0.5, 0.1307, 0.2762]], "relaxed_in": "r²SCAN", "starting_structure": "a calculated one from the Alexandria database"}, "values": {"unscreened_plasma_energy_of_free_electrons_eV": 2.05, "least_unscreened_plasma_energy_over_polarisations_eV": 1.64, "polarisation_of_plasmon_and_onset": "along a", "lowest_plasmon_eV": 20.76, "interband_onset_eV": null, "reflectance_percent": {"450 nm": 50, "550 nm": 52, "633 nm": 54, "650 nm": 54}, "permittivity_at_633_nm": {"ε1": 2.0, "ε2": 23}, "interband_ε2": {"0.5 eV": 71, "0.75 eV": 55, "1 eV": 40, "1.25 eV": 35, "1.5 eV": 28, "2 eV": 22, "3 eV": 13, "5 eV": 9.7}, "colour_CIELAB": {"L*": 77, "a*": 1, "b*": 3, "C*": 3}, "sunlight_absorbed_by_an_opaque_piece_percent": 44, "daylight_through_a_10_nm_film_percent": 23, "width_of_hyperbolic_range_eV": 0.0, "absorption_of_a_small_sphere_in_water_um2_per_um3": {"400 to 700 nm": 15, "700 to 1350 nm": 4.6}, "mean_interband_ε2_from_800_to_2500_nm": 44}, "ground_state": {"method": "r²SCAN", "program": "dft", "energy_above_hull_meV_per_atom": 16, "magnetic_order": "none"}, "notes_on_the_results": {"notes": ["The free electrons' plasma energy is 2.05 eV (2.3 along a, 2.2 along b and 1.6 along c). The plasmon is given for light polarised along a, where the crystal conducts best. That polarisation's ε₁ first rises through zero at 0.21 eV, but with an ε₂ of 122 that is too damped to count as a plasmon. The lowest zero that is sharp, or has little loss, is the plasmon at 20.76 eV.", "For light polarised along a, the ε₂ of the transitions between bands is already over 1 at 0.3 eV, the lowest energy that is looked at, so no onset is given. A clear window, in which it stays under 1 just above the plasmon, is looked for only where the plasmon lies under 5 eV.", "At 633 nm, by axis, ε is 3.6 + 25i along a, −0.20 + 21i along b and 2.7 + 22i along c.", "The absorption of a small sphere of it in water has no strong, clear peak between 0.5 and 5 eV, but rises to 39 μm² per μm³ by 5 eV. The sphere's plasmon needs ε₁ near −3.5 and a small ε₂.", "From 5.37 eV to 6.52 eV, ε₁ is negative for one polarisation and positive for another, and that is the widest of several such stretches. But to count as hyperbolic it has to be larger in size than ε₂ in both, and no such range is 0.05 eV wide. Within that stretch it comes nearest at 5.75 eV, where ε is −0.79 + 8.8i along a, 0.29 + 9.8i along b and 0.94 + 10i along c."]}, "run_times": {"this_property": ["r²SCAN single point with independent-particle optics (12 atoms, 420 k-points, 210-point k-mesh for the optics, 187 bands, k·p interpolation between the k-points): 3.6 min on 4 vCPUs (AMD EPYC)."]}}